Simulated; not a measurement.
{"formula": "Sr2BeO3", "space_group": "Cmce", "property": "refractive index and optical absorption", "method": {"name": "r²SCAN by independent particles, moved to HSE06's gap, without excitons, local fields, phonons or spin–orbit coupling", "program": "dft", "known_error": "In our tests on 54 crystals with direct gaps over 1.2 eV, it missed the refractive index measured below the gap by 3% on average, while Abbe numbers were about a quarter too high, and absorption near the edge was often only half the measured."}, "notes": ["The onsets rest on HSE06's gap, which is too narrow in such oxides, and leave out excitons, which lower a real edge and so take back some of that error: little of it in MgO, and more than all of it in cubic Li₂O.", "Coordinates of k are in the reciprocal axes of the conventional cell.", "The remaining notes are on the crystal's structure and ground state.", "The gap in r²SCAN is typically 20 to 30% too narrow, by our tests."], "structure": {"cell": {"a": 5.264, "b": 10.491, "c": 11.51}, "sites": [["Sr", "8f", 0, 0.0586, 0.1487], ["Sr", "8f", 0, 0.1463, 0.5769], ["Be", "8f", 0, 0.2446, 0.3308], ["O", "8e", 0.25, 0.2693, 0.25], ["O", "8f", 0, 0.0822, 0.3666], ["O", "8f", 0, 0.1584, 0.9479]], "relaxed_in": "r²SCAN", "starting_structure": "a calculated one from the Alexandria database"}, "values": {"refractive_index_at_long_wavelengths": 1.81, "electronic_permittivity": 3.28, "refractive_index_at_589_nm": 1.84, "refractive_index_at_589_nm_by_polarisation": {"along a": 1.81, "along b": 1.85, "along c": 1.84}, "birefringence_at_long_wavelengths": 0.037, "birefringence_at_589_nm": 0.042, "abbe_number": 48, "onset_of_direct_absorption_at_1_per_μm_eV": 5.84, "onset_above_band_gap_eV": 0.34, "onset_of_direct_absorption_at_10_per_μm_eV": 6.14, "direct_absorption_at_589_nm_per_μm": 0, "efficiency_of_an_ideal_solar_cell_0.5_μm_thick_by_direct_absorption_percent": 0.0}, "ground_state": {"method": "r²SCAN", "program": "dft", "energy_above_hull_meV_per_atom": 15, "magnetic_order": "none"}, "notes_on_the_results": {"notes": ["Every transition is moved up by 1.04 eV, which makes the least direct gap 5.63 eV, as in HSE06. The band gap in HSE06 is 5.50 eV, and without phonons nothing is absorbed between the two.", "The transition across r²SCAN's least direct gap, at the zone-boundary point k = (0, 1, 0), is weak: its Kane energy 2|p|²/m is 0.03 eV, as a mean over polarisations (0.10 along a, 0.00 along b and 0.00 along c). That is summed over the 2 transitions within about 0.03 eV of the lowest. The first transition at that point whose mean Kane energy is 1 eV or more lies 0.22 eV higher.", "Some polarisation reaches 1 per μm at 5.81 eV, and at 6.02 eV all of them do, a spread of 0.21 eV. By axis, it is first reached at 6.02 eV along a, 5.81 eV along b and 5.86 eV along c.", "Up to 13 eV, the mean ε₂, smoothed by 0.1 eV, has a peak of 4.1 at 10.3 eV."]}, "run_times": {"this_property": ["HSE06 single point with band energies (24 atoms, 24 k-points, bands at 6 k-points): 37 s on 16 vCPUs (AMD EPYC).", "r²SCAN single point with independent-particle optics (24 atoms, 81 k-points, 190 bands, k·p interpolation between the k-points): 3.4 min on 4 vCPUs (Intel Xeon).", "r²SCAN single point with independent-particle optics (24 atoms, 81 k-points, 1 k-point for the optics, 85 empty bands): 62 s on 4 vCPUs (Intel Xeon).", "Together these used 28 vCPU-minutes."]}}